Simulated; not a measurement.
{"formula": "Na2PoO2(OH)4", "space_group": "C2/c", "property": "relaxed structure and formation energy", "method": {"name": "r²SCAN+rVV10", "program": "our DFT code", "known_error": "On layered crystals in our tests, it missed measured formation enthalpies by 0.08 eV per atom and volumes by 1.9% on average."}, "notes": ["A learned potential took the relaxation's first steps, and DFT finished it. No distortion of lower symmetry was looked for, except any that an order of spins or orbitals brings, so the crystal may be unstable against one.", "The values with spin–orbit coupling rest on a further run, with no atom moved. All the others leave it out. In our tests on six compounds, our DFT code and VASP differed by 0.01 eV per atom on average in the coupling's effect on the formation energy.", "The hull is built from a list of measured and predicted phases of these elements, in the same method. Most of those were relaxed by a learned potential and then loosely by DFT, which in a few left the potential's cell as it was.", "Without spin–orbit coupling, which lowers free atoms of Tl, Pb, Bi and Po, the cohesive energy is too high.", "The density takes Po's mass number as 209.", "The formation energy leaves out zero-point energy, which matters with so much hydrogen.", "A label such as Na1 counts that element's sites, in the structure's order.", "Our list of phases has no other structure of this formula, so none was compared.", "Nearly all the compounds of Po from which the hull is built are copies of like elements' compounds, so a missing competing phase is likelier than usual.", "Polonium has no stable isotope, so this crystal is radioactive."], "caution": "Some of these results are doubtful; see the notes after them.", "structure": {"cell": {"a": 5.885, "b": 10.284, "c": 9.129, "beta": 94.92}, "sites": [["Na", "4e", 0, 0.1364, 0.25], ["Na", "4e", 0, 0.7982, 0.25], ["Po", "4e", 0, 0.4776, 0.25], ["O", "8f", 0.1246, 0.3239, 0.1279], ["O", "8f", 0.1309, 0.3904, 0.6232], ["O", "8f", 0.1851, 0.0362, 0.6262], ["H", "8f", 0.0563, 0.3399, 0.0263], ["H", "8f", 0.2237, 0.0541, 0.5244]], "relaxed_in": "r²SCAN+rVV10", "before_relaxation": {"source": "a guess, made by putting other elements into another crystal's structure, with its cell estimated from like compounds, by learned potentials and a fit to DFT's volumes", "space_group": "C2/c", "cell": {"a": 5.907, "b": 10.322, "c": 9.069, "beta": 94.56}, "sites": [["Na", "4e", 0, 0.1324, 0.25], ["Na", "4e", 0, 0.7937, 0.25], ["Po", "4e", 0, 0.4737, 0.25], ["O", "8f", 0.1221, 0.3192, 0.124], ["O", "8f", 0.1332, 0.393, 0.6222], ["O", "8f", 0.1845, 0.0413, 0.6256], ["H", "8f", 0.0545, 0.3368, 0.0225], ["H", "8f", 0.2263, 0.0579, 0.523]]}}, "values": {"formation_energy_eV_per_atom": -1.214, "energy_above_hull_meV_per_atom": 15, "cohesive_energy_eV_per_atom": 3.61, "band_gap_eV": 2.05, "gap_is_direct": true, "least_direct_gap_eV": 2.05, "density_g_per_cm3": 4.28, "volume_Å3_per_atom": 10.59, "magnetic_order": "none", "formation_energy_with_spin_orbit_eV_per_atom": -1.161, "band_gap_with_spin_orbit_eV": 2.08, "least_direct_gap_with_spin_orbit_eV": 2.08, "dimensions_of_bonding": 2, "is_polar": false, "nearest_neighbours_Å": {"O–H": 0.99, "Po–O": 1.98, "Na–O": 2.36}, "neighbours": {"Na1 and Na2": "6 O at 2.36 to 2.42 Å [NaO₆ octahedron, angles 71 to 102°]", "Po": "6 O (2 at 1.98, 2 at 2.09 and 2 at 2.10 Å) [PoO₆ octahedron, angles 82 to 96°]", "O1 and O3": "1 H at 0.99 Å, 1 Po at 2.09 to 2.10 Å and 2 Na at 2.36 to 2.41 Å", "O2": "2 H at 1.75 and 1.76 Å (bonded to other atoms), 1 Po at 1.98 Å and 2 Na at 2.39 and 2.42 Å", "H1 and H2": "1 O at 0.99 Å, facing 1 O at 1.75 to 1.76 Å (O–H···O 161 to 162°)"}, "shortest_distances_of_other_pairs_Å": {"Na–Po": 3.3, "Na–Na": 3.38}, "lowest_mixture_of_other_formulas": [{"formula": "Na2(OH)2·7H2O", "space_group": "P2_1/c", "share_of_atoms": 0.519, "formation_energy_eV_per_atom": -1.181, "structure_is_from": "the Materials Project"}, {"formula": "Na4PoO5", "space_group": "P-1", "share_of_atoms": 0.288, "formation_energy_eV_per_atom": -1.544, "structure_is_by_analogy": true}, {"formula": "PoO2", "space_group": "Pbca", "share_of_atoms": 0.144, "formation_energy_eV_per_atom": -1.159, "structure_is_by_analogy": true}, {"formula": "O2", "space_group": "C2/m", "share_of_atoms": 0.048, "formation_energy_eV_per_atom": -0.068, "structure_is_from": "the Materials Project"}], "energy_above_that_mixture_meV_per_atom": 15}, "notes_on_the_results": {"notes": ["Through its 6 O, each Na shares edges with 3 Na and 3 Po. Through its 6 O, Po shares edges with 6 Na.", "The strongest bonds, judged by their lengths, form layers, and the shortest contact between those is O–H at 1.75 Å. Between atoms other than H it is O–O at 2.71 Å.", "The formation energy is relative to bcc Na, simple cubic Po, O₂ molecules and H₂ molecules.", "The PoO₂ in the mixture lies 55 meV per atom below a measured form, which is in space group Fm-3m (COD 1534201).", "The relaxed crystal is itself among the listed phases, one built by analogy with a form of Na₂H₄TeO₆.", "No moments survive from a start with parallel spins.", "The band gap is direct, at Γ.", "Spin–orbit coupling narrows the gap in r²SCAN+rVV10 little, if at all. In our tests on such compounds of Pb, Bi or Po, that gap was typically 20 to 30% narrower than HSE06's, which may itself be too wide."]}, "run_times": {"relaxation_and_ground_state": ["The learned potential PET-MAD, first guess at the structure, which DFT may not use (26 atoms): 9 s on 4 vCPUs (Intel Xeon).", "Our DFT code, r²SCAN+rVV10 single point (26 atoms, 40 k-points, spin-polarised): 25 s on 16 vCPUs (Intel Xeon).", "Our DFT code, r²SCAN+rVV10 single point (26 atoms, 24 k-points): 35 s on 4 vCPUs (Intel Xeon).", "Our DFT code, r²SCAN+rVV10 relaxation, 2 runs (26 atoms): 44 s (160 k-points, 2 steps) and 2.0 min (40 k-points, 19 steps) on 16 vCPUs (Intel Xeon).", "Our DFT code, r²SCAN+rVV10 single point with band energies, 2 runs (26 atoms, 40 k-points): 13 s (bands at 21 k-points) and 19 s (bands at 85 k-points) on 16 vCPUs (Intel Xeon).", "Our DFT code, r²SCAN+rVV10+SOC single point with band energies (26 atoms, 24 k-points, bands at 10 k-points): 77 s on 16 vCPUs (Intel Xeon).", "Together these used 82 vCPU-minutes."]}}